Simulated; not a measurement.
{"formula": "LaNi5Ge2", "space_group": "Immm", "property": "electric field gradients and quadrupole couplings", "method": {"name": "r²SCAN", "program": "our DFT code", "known_error": "In our tests on 74 crystals, 83 quadrupole couplings of various elements lay typically 10% from the measured ones, and within 25% four times in five, though small ones can be far off."}, "notes": ["The gradients are for atoms at rest. Vzz is the tensor's principal value of largest size. A coupling is the size of eQVzz/h, for the isotope's tabulated quadrupole moment Q (Stone, IAEA, INDC(NDS)-0833, 2021). A site's number counts its element's sites in the structure's order."], "caution": "Some of these results are doubtful; see the notes after them.", "values": {"sites": {"La": {"Vzz_1e21_V_per_m2": -6.64, "asymmetry": 0.52, "Vzz_axis": "along a", "isotope": "139La", "quadrupole_coupling_size_MHz": 33.1, "highest_NQR_line_MHz": 6.89}, "Ni1": {"Vzz_1e21_V_per_m2": 1.7, "asymmetry": 0.77, "isotope": "61Ni", "quadrupole_coupling_size_MHz": 6.67, "highest_NQR_line_MHz": 3.65}, "Ni2": {"Vzz_1e21_V_per_m2": -1.28, "asymmetry": 0.7, "isotope": "61Ni", "quadrupole_coupling_size_MHz": 5.01, "highest_NQR_line_MHz": 2.7}, "Ge": {"Vzz_1e21_V_per_m2": 5.44, "asymmetry": 0.72, "isotope": "73Ge", "quadrupole_coupling_size_MHz": 25.8, "highest_NQR_line_MHz": 4.12}}}, "structure": {"cell": {"a": 3.76, "b": 6.608, "c": 9.361}, "sites": [["La", "2a", 0, 0, 0], ["Ni", "2d", 0.5, 0, 0.5], ["Ni", "8l", 0, 0.184, 0.3574], ["Ge", "4j", 0.5, 0, 0.2569]], "relaxed_in": "r²SCAN", "starting_structure": "a calculated one from the Alexandria database"}, "ground_state": {"method": "r²SCAN", "program": "our DFT code", "energy_above_hull_meV_per_atom": 70, "magnetic_order": "none"}, "notes_on_the_results": {"notes": ["The gradient at Ni1 and Ni2 is less sure than the known error says. In our repeats of gradients over 0.3 × 10²¹ V/m² that passed our other checks, our DFT code's and VASP's sizes differed by over a quarter at 17 of 48 sites of Ni and 12 of 44 of Ir, against 4% of all others.", "At Ni1, Ni2 and Ge, a coarser mesh of k-points may change the gradient by up to a quarter, or by 0.04 × 10²¹ V/m² where it is small."]}, "run_times": {"this_property": ["Our DFT code, r²SCAN single point with electric field gradients, 2 runs (8 atoms): 18 s (1,728 k-points) and 27 s (3,645 k-points) on 16 vCPUs (AMD EPYC)."]}}